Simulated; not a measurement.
{"formula": "HoPdAs", "space_group": "Pnma", "property": "relaxed structure and formation energy", "method": {"name": "r²SCAN", "program": "our DFT code", "known_error": "On compounds of trivalent lanthanides with 4f in the core in our tests, it missed measured volumes by 1.5% and five formation enthalpies by 0.1 eV per atom on average. Its competing phases and elements may have used any of our builds. Put on one zero, their energies agreed within 0.13 meV per atom in nine of ten, but about one magnetic run in fifty ended in another state."}, "notes": ["A learned potential took the relaxation's first steps, and DFT finished it. No distortion of lower symmetry was looked for, except any that an order of spins or orbitals brings, so the crystal may be unstable against one.", "The hull is built from a list of measured and predicted phases of these elements, in the same method. Most of those were relaxed by a learned potential and then loosely by DFT, which in a few left the potential's cell as it was.", "Ho is calculated as trivalent, with its 4f electrons held in the core, so their moment and levels are left out. Its PAW file is pslibrary's, regenerated with an added f projector that was set by agreement with VASP.", "Holding 4f in the core leaves false steps in formation energy from one lanthanide to the next. The energy above the hull mostly cancels these steps. A frozen 4f shell overstates the lanthanides' contraction."], "caution": "Some of these results are doubtful; see the notes after them.", "structure": {"cell": {"a": 7.023, "b": 4.091, "c": 7.889}, "sites": [["Ho", "4c", 0.0325, 0.25, 0.1928], ["Pd", "4c", 0.1417, 0.25, 0.5632], ["As", "4c", 0.2456, 0.25, 0.8799]], "relaxed_in": "r²SCAN", "before_relaxation": {"source": "a calculated one from the Materials Project", "space_group": "Pnma", "cell": {"a": 7.028, "b": 4.095, "c": 7.894}, "sites": [["Ho", "4c", 0.032, 0.25, 0.1925], ["Pd", "4c", 0.1427, 0.25, 0.5632], ["As", "4c", 0.2461, 0.25, 0.8798]]}}, "values": {"formation_energy_eV_per_atom": -1.323, "energy_above_hull_meV_per_atom": 0, "band_gap_eV": 0.0, "states_at_fermi_level_per_eV_per_atom": 0.014, "unenhanced_sommerfeld_coefficient_mJ_per_K2_per_mol_of_atoms": 0.03, "density_g_per_cm3": 10.15, "volume_Å3_per_atom": 18.89, "magnetic_order_without_4f_moments": "none", "dimensions_of_bonding": 3, "is_polar": false, "nearest_neighbours_Å": {"Pd–As": 2.6, "Ho–As": 2.89}, "neighbours": {"Ho": "5 As (3 at 2.89 and 2 at 2.96 Å), 6 Pd at 3.02 to 3.41 Å and 4 Ho (2 at 3.63 and 2 at 3.69 Å) [1 more As at 3.93 Å]", "Pd": "4 As (1 at 2.60, 2 at 2.63 and 1 at 2.82 Å), 6 Ho at 3.02 to 3.41 Å and 2 Pd at 3.02 Å [PdAs₄ tetrahedron, angles 97 to 116°]", "As": "4 Pd (1 at 2.60, 2 at 2.63 and 1 at 2.82 Å) and 5 Ho (3 at 2.89 and 2 at 2.96 Å)"}, "lowest_mixture_of_other_formulas": [{"formula": "HoAs", "space_group": "Fm-3m", "share_of_atoms": 0.533, "formation_energy_eV_per_atom": -1.811, "structure_is_from": "the Materials Project"}, {"formula": "HoPd5As", "space_group": "P4/mmm", "share_of_atoms": 0.467, "formation_energy_eV_per_atom": -0.765, "structure_is_from": "Alexandria"}], "energy_above_that_mixture_meV_per_atom": 0}, "notes_on_the_results": {"notes": ["The states at the Fermi level are averaged over about 0.1 eV. The mesh of k-points doesn't resolve so few, so they and the Sommerfeld coefficient are only rough.", "Through its 5 As, Ho shares edges with 6 Ho and 6 Pd, and corners with 8 Ho (Ho–As–Ho 134 to 138°) and 8 Pd. Through its 4 As, Pd shares edges with 6 Ho and 2 Pd, and corners with 8 Ho and 8 Pd (Pd–As–Pd 102 to 128°).", "The formation energy is relative to hcp Ho (taken without spin, though weak 5d moments would lower that metal by about 20 meV per atom in r²SCAN with 4f frozen), fcc Pd (ferromagnetic in r²SCAN, unlike the real metal; the moments lower that metal by about 10 meV per Pd atom) and black As (not its usual form).", "Learned potentials relaxed some other structures of this formula and put them higher, and DFT didn't calculate them, so one may still be lower. The nearest are in space groups P6_3mc and P6_3/mmc, and are estimated to lie about 10 and 15 meV per atom higher.", "The relaxed crystal is itself among the listed phases, one from the Materials Project, and the Materials Project or the COD lists a sample in its space group.", "No lower state came from starting with parallel spins.", "Any gap is under 0.05 eV, as the valence and conduction bands touch or nearly do.", "Its bands, in r²SCAN, touch or overlap only slightly, and that functional can close a real gap."]}, "run_times": {"relaxation_and_ground_state": ["The learned potential PET-OMat, first guess at the structure, which DFT may not use (12 atoms): 11 s on 4 vCPUs (Intel Xeon).", "Our DFT code, r²SCAN single point, 6 runs (12 atoms): from 10 s (54 k-points, spin-polarised) to 27 s (192 k-points) on 4 vCPUs, summing to 2.0 min.", "Our DFT code, r²SCAN relaxation (12 atoms, 90 k-points, 6 steps): 9 s on 16 vCPUs (AMD EPYC).", "Our DFT code, r²SCAN single point with band energies, 4 runs (12 atoms, 224 k-points): from 22 s (bands at 27 k-points) to 1.9 min (bands at 186 k-points) on 4 vCPUs, summing to 4.5 min.", "Together these used 29 vCPU-minutes."]}}